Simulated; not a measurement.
{"formula": "Mn2Pt5In", "space_group": "Pbam", "property": "Bader charges", "method": {"name": "r²SCAN, with Bader's analysis of the density", "program": "our DFT code", "known_error": "In our tests on over 100 crystals, our DFT code's and VASP's mean charges of an element differed by 0.01 e in the median, and by about 0.3 e at most, in perchlorates, where our DFT code's match a calculation with all the electrons."}, "notes": ["Sites are numbered by element in the order of the structure's list, and are given only where an element's atoms differ by 0.05 e or more.", "A Bader charge is not an oxidation state: in a salt it's usually smaller, and in an alloy it also counts how the atoms share the space.", "Our own script averages the atoms' charges, and gives any maximum of the density on a bond between two like atoms of a non-metal or metalloid to those atoms.", "Electrons between the atoms, as in an electride, count as an atom's unless the density has a maximum there.", "The values leave out spin–orbit coupling.", "The remaining notes are on the crystal's structure and ground state.", "r²SCAN can give a metal moments that are too large, or that the real one lacks, and can choose the wrong order."], "caution": "The crystal's structure or ground state is in some doubt; see the notes after the results.", "structure": {"cell": {"a": 5.585, "b": 11.083, "c": 4.034}, "sites": [["Mn", "4g", 0.2137, 0.1359, 0], ["Pt", "2b", 0, 0, 0.5], ["Pt", "4g", 0.2322, 0.38, 0], ["Pt", "4h", 0.0299, 0.7481, 0.5], ["In", "2d", 0, 0.5, 0.5]], "relaxed_in": "r²SCAN", "starting_structure": "a calculated one from the Alexandria database"}, "values": {"mean_charges_e": {"Mn": 1.07, "Pt": -0.6, "In": 0.86}, "charges_of_unlike_sites_e": {"Pt1": -0.61, "Pt2": -0.64, "Pt3": -0.55}, "mean_basin_volumes_Å3": {"Mn": 10.2, "Pt": 18.2, "In": 13.8}}, "ground_state": {"method": "r²SCAN", "program": "our DFT code", "energy_above_hull_meV_per_atom": 15, "magnetic_order": "ferromagnetic", "kind_of_order_is_decided_in_this_method": false}, "notes_on_the_results": {"notes": ["The remaining notes are on the crystal's structure and ground state.", "The magnetic order is undecided, since the lowest states are too close to rank with confidence."]}, "run_times": {"this_property": ["Our DFT code, r²SCAN single point with Bader charges (16 atoms, 360 k-points, spin-polarised): 62 s on 16 vCPUs (AMD EPYC)."]}}